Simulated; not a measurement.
{"material": "amorphous La₄₆Hf₃₇Zr₁₇ oxide", "family": "amorphous high-κ oxides", "design": {"base": "La", "second": "Hf", "second_percent": 37, "third": "Zr", "third_percent": 17, "fourth": null, "fourth_percent": 0, "nitrogen": 0}, "nominal_atomic_percent": {"Hf": 13.36, "La": 16.61, "O": 63.9, "Zr": 6.14}, "method": "One cell of this glass, which learned potentials quenched from the melt and DFT then relaxed. One cell's values scatter about the glass's. Springs kept the hot anions from pairing. So fast a quench leaves more disorder than a real glass has, and the composition may really crystallise or unmix. VASP then calculated the cells in r²SCAN+rVV10 at one k-point, without spin. A cell counts as relaxed if no force is over 0.15 eV/Å. A learned potential proposes how the ions follow a strain or a field, and directions in which it slides are pinned. That can leave one cell's modulus a fifth too high. The moduli are Voigt's averages, an upper bound. Neighbours are counted within 1.32 times the cation's usual distance to its three nearest anions, and their means are over the cations. The mean bond length averages each kind of bond's median. The formation energy is from the elements' crystals and molecules, whose runs had their own cutoff and k-meshes, with no correction. The electrons' responses are plain r²SCAN's. The spectrum is of independent electrons on a finer mesh, with the empty bands raised by HSE06's shift. Tauc's line is fitted where α is 30,000 to 200,000 per cm, and no gap is given where it ends well below the cells' lowest transitions. The index is at 633 nm, from ε∞ in a finite field, with that spectrum's dispersion.", "check_against_measurements": {"summary": "Against measurements on dense films and bulk glasses of oxides and oxynitrides, this method's mean error, and its root-mean-square error in a change, were: density 1% low and 5% (45 cases); Young's modulus 18% low and 21% (29 cases); index 1% high and 3% (34 cases); dielectric constant κ 3% low and 37% (76 cases); Tauc gap 13% low and 23% (31 cases, and 1 with no value). Over amorphous materials of all sorts, they were 1% high and 2% for 50 bond lengths, and 1% high and 13% for 53 coordination numbers. No formation energy or thermal conductivity was compared.", "properties": {"density": {"bar": "met", "least_change_taken_as_resolved": "12%"}, "Young's modulus": {"bar": "missed, with an error in a change of 21% (23% among films), against a bar of 11% and 64% for predicting no change", "least_change_taken_as_resolved": "26%"}, "refractive index": {"bar": "missed, with an error in a change of 4.1% among films, against a bar of 3.5% and 19% for predicting no change", "least_change_taken_as_resolved": "7%"}, "dielectric constant κ": {"bar": "missed, with an error in a change of 37% (45% among films), against a bar of 15% and 90% for predicting no change", "least_change_taken_as_resolved": "57%"}, "Tauc gap": {"bar": "missed, with an error in a change of 23%, against a bar of 9% and 39% for predicting no change", "least_change_taken_as_resolved": "26%"}, "mean bond length": {"bar": "missed, with an error in a change of 2.7% among films, against a bar of 2% and 22% for predicting no change", "least_change_taken_as_resolved": "4%"}, "mean coordination number": {"bar": "missed, with an error in a change of 13% (15% among films), against a bar of 10% and 69% for predicting no change", "least_change_taken_as_resolved": "17%"}}}, "known_limit": "In the comparison with measurements, five of nine films with much La or Zr had a calculated κ of 1.6 to 1.8 times the measured one, though two of LaLuO₃ had a third too little. So a rise in κ that comes from adding either may not be real.", "atoms_in_the_cell": {"Hf": 13, "La": 16, "O": 62, "Zr": 6}, "density_g_per_cm3": 7.4, "youngs_modulus_gpa": 125.765, "mean_coordination": 6.657, "mean_bond_length_angstrom": 2.293, "formation_energy_ev_per_atom": -3.762, "bulk_modulus_gpa": 119.559, "shear_modulus_gpa": 47.47, "failures": [], "structure_from_the_learned_potential": {"cubic_cell_side_angstrom": 11.111, "positions_angstrom": {"Hf": [[4.874, 7.71, 3.698], [9.332, 1.774, 10.634], [3.118, 10.467, 9.56], [3.952, 9.025, 0.865], [8.045, 5.06, 9.061], [4.551, 4.368, 4.202], [7.158, 2.737, 2.377], [0.88, 0.107, 7.177], [2.705, 7.608, 6.253], [9.806, 4.173, 3.813], [8.598, 10.858, 8.702], [9.148, 7.779, 10.361], [5.085, 0.572, 3.373]], "La": [[2.317, 6.333, 9.545], [6.729, 6.088, 1.177], [9.415, 7.603, 2.931], [1.632, 1.758, 1.634], [10.678, 4.829, 0.323], [5.413, 1.938, 10.469], [1.733, 2.456, 4.978], [9.644, 0.555, 3.563], [7.185, 9.592, 5.377], [7.088, 10.243, 0.995], [10.496, 8.164, 6.585], [5.654, 7.882, 9.033], [7.625, 2.328, 6.516], [10.98, 4.601, 7.382], [1.71, 6.195, 3.125], [1.773, 9.792, 3.79]], "O": [[3.122, 2.818, 0.095], [3.887, 6.62, 7.656], [3.212, 7.894, 2.354], [3.693, 1.304, 9.001], [6.052, 7.472, 5.396], [1.397, 0.377, 9.152], [0.942, 2.383, 7.443], [9.111, 6.511, 0.778], [3.562, 6.273, 4.806], [9.744, 6.076, 9.161], [6.333, 5.571, 7.992], [5.617, 2.587, 7.663], [9.985, 10.985, 10.438], [4.533, 10.041, 8.076], [4.852, 5.752, 2.673], [3.051, 0.797, 3.337], [5.731, 8.306, 0.337], [9.402, 9.288, 4.661], [8.204, 7.71, 7.002], [3.704, 8.887, 4.974], [7.858, 9.17, 9.585], [0.406, 0.398, 5.177], [4.919, 9.777, 2.598], [0.016, 8.18, 10.275], [2.171, 10.197, 0.427], [2.94, 3.825, 2.973], [10.163, 10.306, 7.516], [2.787, 0.737, 6.415], [0.173, 2.402, 10.914], [0.248, 11.074, 2.159], [7.296, 0.039, 7.202], [4.608, 10.762, 10.916], [8.551, 4.448, 7.174], [1.11, 7.74, 4.887], [1.927, 5.439, 0.787], [10.72, 5.501, 2.612], [1.167, 6.588, 7.347], [5.876, 1.185, 1.586], [9.184, 9.079, 0.997], [7.344, 6.628, 10.062], [0.237, 4.29, 5.157], [4.466, 5.806, 10.759], [9.006, 5.906, 4.824], [7.435, 0.748, 10.243], [0.471, 8.394, 2.191], [5.85, 3.739, 1.034], [6.848, 7.791, 2.911], [5.581, 2.656, 3.716], [5.464, 0.37, 5.34], [3.398, 8.442, 10.01], [3.296, 4.011, 8.713], [3.534, 3.722, 5.83], [9.108, 1.766, 8.509], [8.156, 4.468, 2.448], [6.044, 4.603, 5.584], [8.486, 2.589, 4.277], [0.87, 4.4, 9.446], [7.288, 11.044, 3.439], [11.063, 2.654, 3.072], [8.645, 1.651, 1.466], [1.66, 9.349, 7.055], [8.533, 3.748, 10.462]], "Zr": [[4.596, 0.696, 7.12], [3.786, 4.557, 0.992], [0.124, 9.668, 0.594], [1.868, 2.567, 9.298], [4.63, 4.524, 7.375], [7.415, 6.115, 6.057]]}}, "structure_relaxed_by_dft": {"cubic_cell_side_angstrom": 11.093, "positions_angstrom": {"Hf": [[4.873, 7.701, 3.683], [9.328, 1.751, 10.595], [3.113, 10.455, 9.559], [3.94, 9.036, 0.883], [8.031, 5.038, 9.041], [4.548, 4.363, 4.192], [7.169, 2.733, 2.368], [0.85, 0.104, 7.174], [2.698, 7.587, 6.233], [9.807, 4.178, 3.819], [8.562, 10.823, 8.673], [9.143, 7.756, 10.33], [5.091, 0.588, 3.368]], "La": [[2.262, 6.361, 9.54], [6.732, 6.069, 1.176], [9.421, 7.591, 2.922], [1.644, 1.757, 1.641], [10.651, 4.792, 0.349], [5.421, 1.938, 10.442], [1.743, 2.441, 4.984], [9.636, 0.557, 3.549], [7.161, 9.578, 5.348], [7.07, 10.221, 0.974], [10.468, 8.136, 6.558], [5.626, 7.846, 9.039], [7.547, 2.334, 6.471], [10.956, 4.58, 7.362], [1.721, 6.182, 3.117], [1.767, 9.778, 3.804]], "O": [[3.125, 2.812, 0.09], [3.87, 6.618, 7.651], [3.195, 7.919, 2.383], [3.672, 1.294, 8.989], [6.032, 7.472, 5.398], [1.382, 0.357, 9.141], [0.936, 2.368, 7.435], [9.114, 6.496, 0.772], [3.571, 6.254, 4.806], [9.721, 6.07, 9.113], [6.322, 5.561, 7.978], [5.591, 2.596, 7.68], [9.973, 10.941, 10.412], [4.508, 10.0, 8.064], [4.825, 5.755, 2.653], [3.051, 0.789, 3.344], [5.706, 8.264, 0.371], [9.391, 9.289, 4.633], [8.159, 7.719, 7.016], [3.708, 8.875, 4.973], [7.831, 9.155, 9.596], [0.372, 0.425, 5.178], [4.937, 9.764, 2.61], [0.048, 8.139, 10.254], [2.183, 10.21, 0.441], [2.951, 3.807, 2.962], [10.14, 10.247, 7.525], [2.768, 0.708, 6.414], [0.191, 2.381, 10.884], [0.259, 11.048, 2.152], [7.257, 0.027, 7.185], [4.634, 10.738, 10.903], [8.535, 4.42, 7.16], [1.11, 7.694, 4.865], [1.93, 5.425, 0.782], [10.706, 5.504, 2.612], [1.157, 6.575, 7.337], [5.873, 1.196, 1.577], [9.177, 9.058, 0.982], [7.348, 6.61, 10.052], [0.268, 4.29, 5.136], [4.459, 5.783, 10.694], [9.026, 5.925, 4.857], [7.43, 0.746, 10.217], [0.483, 8.379, 2.175], [5.854, 3.741, 1.024], [6.855, 7.774, 2.931], [5.597, 2.662, 3.712], [5.457, 0.434, 5.336], [3.38, 8.431, 10.022], [3.255, 4.006, 8.69], [3.536, 3.716, 5.817], [9.107, 1.736, 8.485], [8.164, 4.473, 2.444], [6.044, 4.597, 5.57], [8.482, 2.602, 4.279], [0.842, 4.392, 9.439], [7.274, 11.069, 3.439], [11.035, 2.682, 3.029], [8.641, 1.648, 1.449], [1.633, 9.334, 6.982], [8.52, 3.725, 10.436]], "Zr": [[4.578, 0.683, 7.122], [3.79, 4.553, 0.972], [0.125, 9.656, 0.58], [1.848, 2.561, 9.295], [4.595, 4.534, 7.376], [7.397, 6.116, 6.054]]}}, "run_times": ["melt and quench on the learned potential PET-MAD-S 1.6 (with VASP's single points, to correct its pressure), 6 runs (97 atoms): 4,386 to 8,925 s each on 4 vCPUs (AMD EPYC, Intel Xeon).", "r²SCAN+rVV10 relaxation in VASP, 6 runs (97 atoms): 465 to 2,498 s each on 16 vCPUs (AMD EPYC, Intel Xeon).", "r²SCAN response to a field in VASP, 4 runs (97 atoms): 2,237 to 3,232 s each on 16 vCPUs (AMD EPYC).", "r²SCAN+rVV10 force constants in VASP, 4 runs (97 atoms): 808 to 2,597 s each on 16 vCPUs (AMD EPYC).", "r²SCAN+rVV10 elastic constants in VASP, 6 runs (97 atoms): 1,424 to 5,225 s each on 16 vCPUs (AMD EPYC, Intel Xeon).", "HSE06 levels in VASP, 4 runs (97 atoms): 305 to 517 s each on 16 vCPUs (AMD EPYC).", "r²SCAN optical spectrum in VASP, 4 runs (97 atoms): 1,058 to 1,561 s each on 16 vCPUs (AMD EPYC)."]}